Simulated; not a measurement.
{"formula": "Ta2Ni3Ge", "space_group": "P6_3/mmc", "property": "electric field gradients and quadrupole couplings", "method": {"name": "r²SCAN", "program": "our DFT code", "known_error": "In our tests on 74 crystals, none a known magnet or with a U, 83 quadrupole couplings lay typically 10% from the measured ones, but small ones can be far off, and in four salts with nearly degenerate d orbitals Fe's Mössbauer splittings were mostly 1.6 to 3 times too large."}, "notes": ["The gradients are for atoms at rest. Vzz is the tensor's principal value of largest size. A coupling is the size of eQVzz/h, for the isotope's tabulated quadrupole moment Q (Stone, IAEA, INDC(NDS)-0833, 2021).", "Spin–orbit coupling is left out, which can move the gradients at and beside Ta. In our tests it moved some heavy elements' by next to nothing, and Bi's in Bi₂Se₃ by over half.", "The gradient at Ni is less sure than the known error says. In our repeats of gradients over 0.3 × 10²¹ V/m² that passed our other checks, our DFT code's and VASP's sizes differed by over a quarter at 17 of 48 sites of Ni and 12 of 44 of Ir, against 4% of all others.", "The gradients are those of the magnetic state, whose order, uneven filling of the orbitals or slight distortion can give a site a gradient or an asymmetry that the structure's symmetry forbids. Where it makes a site's atoms differ, the largest is given. An NQR line leaves out the hyperfine field of that order, which would split it.", "The remaining notes are on the crystal's structure and ground state.", "r²SCAN can give a metal moments that are too large, or that the real one lacks, and can choose the wrong order."], "caution": "Some of these results are doubtful; see the notes after them.", "structure": {"cell": {"a": 4.871, "c": 7.709}, "sites": [["Ta", "4f", "1/3", "2/3", 0.0633], ["Ni", "6h", 0.8294, 0.6588, 0.25], ["Ge", "2a", 0, 0, 0]], "relaxed_in": "r²SCAN", "starting_structure": "a calculated one from the Materials Project"}, "values": {"sites": {"Ta": {"Vzz_1e21_V_per_m2": -5.65, "asymmetry": 0.0, "isotope": "181Ta", "quadrupole_coupling_size_MHz": 433, "highest_NQR_line_MHz": 92.7}, "Ni": {"Vzz_1e21_V_per_m2": 0.6, "asymmetry": 0.67, "isotope": "61Ni", "quadrupole_coupling_size_MHz": 2.36, "highest_NQR_line_MHz": 1.27}, "Ge": {"Vzz_1e21_V_per_m2": -1.95, "asymmetry": 0.0, "Vzz_axis": "along c", "isotope": "73Ge", "quadrupole_coupling_size_MHz": 9.24, "highest_NQR_line_MHz": 1.54}}}, "ground_state": {"method": "r²SCAN", "program": "our DFT code", "energy_above_hull_meV_per_atom": 27, "magnetic_order": "ferromagnetic"}, "notes_on_the_results": {"notes": ["By Löwdin's projections, Ge's p orbital along the axis of Vzz holds 1.14 electrons, and the two across it 1.11 each on average. These counts move charge from anions to cations, so they compare only between sites with like neighbours, and to about 0.03 electron. In our tests an imbalance of under 0.2 electron followed the gradient poorly.", "At Ta and Ni, a coarser mesh of k-points may change the gradient by up to a quarter, or by 0.04 × 10²¹ V/m² where it is small."]}, "run_times": {"this_property": ["Our DFT code, r²SCAN single point with electric field gradients, 2 runs (12 atoms, spin-polarised): 27 s (700 k-points) and 38 s (1,521 k-points) on 16 vCPUs (Intel Xeon).", "Our DFT code, r²SCAN single point (12 atoms, 800 k-points, spin-polarised): 47 s on 16 vCPUs (Intel Xeon).", "Together these used 30 vCPU-minutes."]}}